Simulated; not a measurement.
{"formula": "LaAu2Zn4", "space_group": "Cmmm", "property": "orbital make-up of the electronic states", "method": {"name": "r²SCAN, with Löwdin's projections of the states", "program": "our DFT code", "known_error": "In our tests on 61 crystals, our DFT code and VASP agreed within 0.05 eV on a centre and 1 point on a share nine times in ten, but another choice of orbitals often changes a share by 10 to 60% of itself, and typically moves a centre by 0.1 eV, or by 0.3 for an early metal's d and 0.7 for a metal's p."}, "notes": ["Our DFT code projects the states on free atoms' orbitals, made orthogonal by Löwdin's method, and our own script averages over energy, so counts and shares are approximate.", "A shell's centre is the mean energy of the middle 80% of its filled states, over all its element's atoms, and its marks are the means around their 10% and 90% points. Its count includes its share of the bonds, so a formally empty shell has one too.", "In our tests against measurement (in arXiv:1505.05245 and arXiv:2007.11150), r²SCAN put the d states of Zn and Cd 1.6 to 3.2 eV too high.", "Energies are from the Fermi level, and states are counted down to −12 eV, or −17 for La 5d and Zn 3d. A shell may have gaps between its marks, so its centre is a mean and needn't be a level. Weight in a distant band can pull a mark far out, and the centre too.", "Densities of states are of both spins, and are converged to about 5%, except beside narrow peaks and in dips. Those at the Fermi level are averaged over about 0.1 eV, so beside a steep edge they take in its tail.", "The d shell of La is wide enough to take in part of the neighbours' states, so its weight in the filled states and at the Fermi level can be too high.", "The f shell of La is empty in the free atom, so its count is mixed in from other states, and its weight in the filled states and at the Fermi level depends much on the projection.", "These states are calculated without spin–orbit coupling, which would split Au 5d."], "caution": "Some of these results are doubtful; see the notes after them.", "structure": {"cell": {"a": 4.321, "b": 14.229, "c": 4.307}, "sites": [["La", "2a", 0, 0, 0], ["Au", "4j", 0, 0.4049, 0.5], ["Zn", "4i", 0, 0.3027, 0], ["Zn", "4j", 0, 0.1968, 0.5]], "relaxed_in": "r²SCAN", "starting_structure": "a calculated one from the Alexandria database"}, "values": {"filled_shells": {"La 5d": {"electrons_per_atom": 2.4, "centre_eV": -2.42, "lower_mark_eV": -6.2, "upper_mark_eV": -0.3}, "La 4f": {"electrons_per_atom": 0.2, "centre_eV": -1.86, "lower_mark_eV": -5.5, "upper_mark_eV": -0.2}, "Au 5d": {"electrons_per_atom": 9.7, "centre_eV": -5.08, "lower_mark_eV": -6.5, "upper_mark_eV": -3.8}, "Zn 3d": {"electrons_per_atom": 10.0, "centre_eV": -7.65, "lower_mark_eV": -8.2, "upper_mark_eV": -7.0}}, "states_at_the_fermi_level_per_eV_per_atom": 0.4, "mean_states_per_eV_per_atom_in_ranges_from_the_fermi_level": {"−1.5 to 0 eV": 0.39, "−0.3 to 0 eV": 0.41, "0 to 0.3 eV": 0.39, "0 to 1.5 eV": 0.41}, "shares_at_the_fermi_level_percent": {"La 5d": 34, "Au 5d": 5, "La 4f": 4, "Zn 3d": 1, "the rest": 57}, "states_at_the_fermi_level_per_eV_per_atom_of_its_element": {"La 5d": 0.93, "La 4f": 0.11, "Au 5d": 0.065, "Zn 3d": 0.006}}, "ground_state": {"method": "r²SCAN", "program": "our DFT code", "energy_above_hull_meV_per_atom": 44, "magnetic_order": "none"}, "notes_on_the_results": {"notes": ["Within 1.5 eV of the Fermi level the density of states, per eV and atom and averaged over about 0.1 eV, is highest (0.54) at the upper end of that range. Within 1.5 eV of the Fermi level it is lowest (0.30) at the lower end of that range.", "The rest of the states lies in shells that aren't named, such as most elements' outer s, or in no orbital, as between the atoms. At the Fermi level it is so large that the named shells are a poor description. Most metals' empty p shells aren't projected on, so their neighbours' counts and shares take in part of that weight.", "The remaining notes are on the crystal's structure and ground state.", "Another structure of this formula, one from Alexandria in space group P4_2/mnm, lies 29 meV per atom below the crystal."]}, "run_times": {"this_property": ["Our DFT code, r²SCAN single point with density of states (7 atoms, 648 k-points, 3,840-point k-mesh for the density of states): 20 s on 16 vCPUs (AMD EPYC)."]}}